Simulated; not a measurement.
{"formula": "PON", "space_group": "I2_12_12_1", "property": "spin–orbit splittings at the band edges", "method": {"name": "r²SCAN with spin–orbit coupling", "program": "dft", "known_error": "In our tests on 11 semiconductors with no atom heavier than tellurium, r²SCAN's split-off energies were typically 5% under the measured ones (in Carrier and Wei, arXiv:cond-mat/0403409), while its gaps are usually too narrow, and its spin splittings have had only one test against measurement (Sakano et al., arXiv:1205.3005)."}, "notes": ["The bands, and so the gap, were made self-consistent with spin–orbit coupling, with no atom moved.", "Coordinates of k are in the reciprocal axes of the conventional cell.", "The remaining notes are on the crystal's structure and ground state.", "The gap in r²SCAN is typically 20 to 30% too narrow, by our tests."], "values": {"r²SCAN_gap_without_the_coupling_eV": 5.81, "r²SCAN_gap_with_the_coupling_eV": 5.81, "valence_top_at": "zone-boundary point k = (0, 0, 1)", "conduction_bottom_at": "Γ", "valence_spin_splitting_meV": 0, "valence_spin_splitting_coefficient_α_eV_Å": "under 0.05", "conduction_spin_splitting_meV": 0, "conduction_spin_splitting_coefficient_α_eV_Å": "under 0.05"}, "structure": {"cell": {"a": 4.449, "b": 4.777, "c": 7.024}, "sites": [["P", "4c", 0, 0.25, 0.1391], ["O", "4b", 0.25, 0.3749, 0], ["N", "4a", 0.144, 0, 0.25]], "relaxed_in": "r²SCAN", "starting_structure": "a calculated one from the Materials Project"}, "ground_state": {"method": "r²SCAN", "program": "dft", "energy_above_hull_meV_per_atom": 0, "magnetic_order": "none"}, "notes_on_the_results": {"notes": ["Without the coupling, neither edge is a threefold level that lies clear of the other bands, so no split-off energy is given.", "Spins at the valence edge: the band's two branches lie within 1 meV of each other. Near the zone-boundary point k = (0, 0, 1) they have no splitting that is linear in k, or one with a coefficient under 0.05 eV Å. The fit gives about 0.011, which is too small to be resolved here.", "Spins at the conduction edge: the band's two branches lie within 1 meV of each other. Near Γ they have no splitting that is linear in k, or one with a coefficient under 0.05 eV Å. The fit gives about 0.022, which is too small to be resolved here."]}, "run_times": {"this_property": ["r²SCAN+SOC single point with band energies (6 atoms, 5×5×5 k-mesh, with a search for the band edges over many further k-points): 7 s on 16 vCPUs (AMD EPYC)."]}}